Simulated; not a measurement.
{"formula": "C17H18BrO2P", "space_group": "P-1", "property": "band gap", "method": {"name": "HSE06, without phonons or spin–orbit coupling, but for the values that name the coupling", "program": "dft", "known_error": "In our tests on crystals of molecules or rare-gas atoms, HSE06's gap was 2 to 4.6 eV narrower than our G₀W₀'s and 3.8 narrower than one measured band gap, though 0.3 above one edge of absorption."}, "notes": ["HSE06's band edges were sought on its k-mesh, at points where the ground state's bands lie at or near their edges, and where its own levels pointed to a narrower gap. So a place that symmetry doesn't fix is usually taken from those bands, and is only rough.", "Coordinates of k are in the reciprocal axes of the conventional cell."], "values": {"band_gap_eV": 4.74, "gap_type": "indirect", "valence_top_at": "zone-boundary point k = (0.5, 0, −0.5)", "conduction_bottom_at": "zone-boundary point k = (0, 0.5, 0)", "least_direct_gap_eV": 4.86, "least_direct_gap_at": "near k = (−0.12, 0.4, 0.22)", "band_gap_with_spin_orbit_eV": 4.73}, "structure": {"cell": {"a": 8.233, "b": 8.173, "c": 11.436, "alpha": 95.92, "beta": 91.09, "gamma": 99.8}, "sites": [["C", "2i", 0.0052, 0.0669, 0.341], ["C", "2i", 0.0535, 0.9722, 0.14], ["C", "2i", 0.0816, 0.1558, 0.8606], ["C", "2i", 0.0972, 0.0846, 0.2406], ["C", "2i", 0.1304, 0.0606, 0.6598], ["C", "2i", 0.1675, 0.6554, 0.4342], ["C", "2i", 0.1742, 0.1717, 0.7605], ["C", "2i", 0.1723, 0.6324, 0.8917], ["C", "2i", 0.1874, 0.5403, 0.3397], ["C", "2i", 0.2212, 0.6337, 0.5466], ["C", "2i", 0.2594, 0.4016, 0.3581], ["C", "2i", 0.2948, 0.4971, 0.5652], ["C", "2i", 0.3134, 0.3806, 0.4713], ["C", "2i", 0.3595, 0.6837, 0.9039], ["C", "2i", 0.4111, 0.7638, 0.0293], ["C", "2i", 0.4123, 0.8132, 0.8197], ["C", "2i", 0.4504, 0.1607, 0.2408], ["H", "2i", 0.0383, 0.1539, 0.4193], ["H", "2i", 0.1178, 0.2405, 0.9397], ["H", "2i", 0.1239, 0.9872, 0.0615], ["H", "2i", 0.1108, 0.7621, 0.419], ["H", "2i", 0.1101, 0.7396, 0.9094], ["H", "2i", 0.1331, 0.5427, 0.9542], ["H", "2i", 0.1353, 0.5732, 0.8029], ["H", "2i", 0.148, 0.5576, 0.2514], ["H", "2i", 0.2033, 0.0708, 0.5821], ["H", "2i", 0.2071, 0.7243, 0.6202], ["H", "2i", 0.2812, 0.27, 0.7632], ["H", "2i", 0.3404, 0.4836, 0.6527], ["H", "2i", 0.3238, 0.8963, 0.8093], ["H", "2i", 0.3732, 0.2757, 0.4859], ["H", "2i", 0.3558, 0.6813, 0.0924], ["H", "2i", 0.3703, 0.884, 0.0468], ["H", "2i", 0.4548, 0.2163, 0.9586], ["H", "2i", 0.4575, 0.4393, 0.103], ["P", "2i", 0.2664, 0.2543, 0.2309], ["O", "2i", 0.2546, 0.3306, 0.1182], ["O", "2i", 0.424, 0.5347, 0.8775], ["Br", "2i", 0.4305, 0.9882, 0.3452]], "relaxed_in": "r²SCAN+rVV10", "starting_structure": "a measured one from the Crystallography Open Database"}, "ground_state": {"method": "r²SCAN+rVV10", "program": "dft", "energy_above_hull_meV_per_atom": 186, "band_gap_eV": 3.89, "magnetic_order": "none"}, "notes_on_the_results": {"notes": ["The gap with spin–orbit coupling is HSE06's, less the 0.01 eV that the coupling takes from the gap in r²SCAN on this structure."]}, "run_times": {"this_property": ["HSE06 single point with band energies (78 atoms, 8 k-points, bands at 5 k-points): 65 s on 32 vCPUs (Intel Xeon).", "r²SCAN single point, 2 runs (78 atoms): 13 s (12 k-points) and 14 s (60 k-points) on 16 vCPUs.", "r²SCAN single point with band energies, 3 runs (78 atoms, 12 k-points): from 13 s (bands at 45 k-points) to 60 s (bands at 96 k-points) on 16 vCPUs, summing to 86 s.", "r²SCAN+SOC single point with band energies (78 atoms, 12 k-points, with a search for the band edges over many further k-points): 21 s on 16 vCPUs (AMD EPYC).", "Together these used 70 vCPU-minutes.", "Of these, the runs added for a study of the band edges with spin–orbit coupling (methods run: r²SCAN, r²SCAN+SOC) used 36 vCPU-minutes.", "A calculation may also rest on runs that weren't added for it."]}}